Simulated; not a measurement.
{"material": "amorphous Zr₀.₉Si₀.₁O₁.₂₂N₀.₅₂ on monolayer MoS₂", "family": "amorphous insulators on monolayer channels", "design": {"channel": "MoS2", "host": "Zr", "guest": "Si", "share": 0.1, "nitrogen": 0.3}, "what": "one periodic stack of amorphous Zr₀.₉Si₀.₁O₁.₂₂N₀.₅₂ and monolayer MoS₂, with two interfaces", "formula": "Mo12Zr36H8N22O51S24Si4", "method": "A stack is periodic, with one perfect trigonal prismatic sheet of 12 formula units between the two faces of a film of the insulator. The film was melted and quenched alone by the learned potential PET-MAD, with every mass set to 25 u, and four hydrogens on each face, which extra anions balance (two H₂O in an oxide). Restraints kept it within 21 Å, the anions apart, and each hydrogen on an anion near its face. That potential, with D3's dispersion, laid the sheet on the film and set the stack's height. Then r²SCAN+rVV10 relaxed its atoms for up to about eight steps at Γ, and r²SCAN at one other k-point lined up the sheet and the film's middle by the potentials at their atoms. The insulator's edges are medians over 6 cells of the glass alone, which PET-MAD quenched and r²SCAN relaxed. They are from PBE0 with 1/ε∞ of exact exchange, in one snapshot of PET-MAD's zero-point and 300 K vibrations. The sheet is cut from the 2H crystal, as r²SCAN+rVV10 relaxes that. Its edges are the free sheet's in HSE06, each moved as spin–orbit coupling moves r²SCAN's. The code is our DFT code, but for the crystal, the spin–orbit shifts and the glass's ε∞, which are VASP's.", "check_against_measurements": {"summary": "This method failed its check, against 20 barriers for holes by photoemission on MoS₂ and WS₂ of one or more layers. A change of insulator was 1.31 eV off (root mean square), where 0.5 was allowed and predicting no change gives 1.28. The values were 1.0 eV off, and the worst, one each of TiO₂ and ZnO, 2.5 eV. Three changes of channel on silica were 0.95 eV off, against 0.57. Six conduction edges by internal photoemission were from 0.4 eV too low to 1.4 eV too high. These figures are from before hydrogen was tethered to the anions in the melt. The channel's gap, which the barrier for electrons subtracts, is unchecked, as are the density, the permittivity and the bonds.", "properties": {}}, "caveats": ["The barriers rest on the dipoles of the film's faces, which the potential and the assumed amount of hydrogen set, and the standard errors leave that out. The potential feels no long-range field, and nothing keeps a film unpolarised. So a stack's barriers are for the film's middle, between faces whose own can differ by 2 eV. An insulator that is grown on a sheet may meet it quite differently, and its screening of the sheet's gap isn't included.", "A stack has a gap if r²SCAN gives it over 0.3 eV at its one k-point. The others are averaged in, and the mean is unsound if they are the majority.", "By our own rule, a cell is partly crystallised if its cations' strongest Bragg peak is over half a perfect crystal's. Glassy ones have 0.15 to 0.4 of it, and some lie between.", "The hybrid's gaps of these glasses can miss those of real films by about 2 eV either way. Silica's is 9.9 eV against a measured 8.9 (Afanas'ev and Stesmans, 2000).", "The quick quench leaves defects in some films, such as molecules of water, or silicon with under four anions."], "against_photoemission": "This very pair wasn't compared. In the check's ZrO₂ on monolayer MoS₂, the barrier for holes is 1.51 eV below one group's measured value. In the check's ZrO₂ on multilayer MoS₂, the barrier for holes is 0.23 eV above one group's measured value. Those two groups' measurements conflict by about 1.7 eV, once the calculated change with thickness is allowed for. Nitrogen moves the valence edge, and this design may miss by another amount.", "this_stack": {"electron_barrier_ev": 2.262, "hole_barrier_ev": -0.292, "r2scan_gap_at_one_k_point_ev": 0.91}, "mean_of_all_stacks": {"electron_barrier_ev": 1.735, "hole_barrier_ev": 0.237, "percent_with_a_gap": 100.0}, "partly_crystallised": false, "strongest_bragg_peak_of_the_cations": 0.273, "closest_pair_across_without_hydrogen": {"atoms": "S–O", "angstrom": 3.06}, "hydrogens_on_no_anion": 0, "oxygens_with_two_or_more_hydrogens": 1, "silicons_with_under_four_anions": 0, "quench_ps": 14.4, "structure_from_learned_potential": {"lattice_angstrom": [[11.0, 0.0, 0.0], [-5.5, 9.526, 0.0], [0.0, 0.0, 23.529]], "sites_fractional": [["Mo", 0.1606, 0.6676, 0.0584], ["S", 0.8271, 0.3347, 0.9927], ["S", 0.8261, 0.3353, 0.1249], ["Mo", 0.3275, 0.0003, 0.0581], ["S", 0.9935, 0.6663, 0.9922], ["S", 0.9932, 0.6674, 0.1244], ["Mo", 0.1622, 0.1678, 0.058], ["S", 0.8263, 0.8337, 0.9918], ["S", 0.824, 0.8322, 0.1224], ["Mo", 0.3278, 0.501, 0.058], ["S", 0.9926, 0.1692, 0.9941], ["S", 0.9949, 0.1668, 0.124], ["Mo", 0.4933, 0.8329, 0.0582], ["S", 0.1602, 0.5011, 0.9925], ["S", 0.163, 0.5025, 0.1241], ["Mo", 0.4935, 0.3341, 0.0579], ["S", 0.1613, 0.0004, 0.992], ["S", 0.1609, 0.0008, 0.1239], ["Mo", 0.6578, 0.6651, 0.0574], ["S", 0.3273, 0.3347, 0.9917], ["S", 0.3278, 0.3345, 0.1241], ["Mo", 0.825, 0.9999, 0.0581], ["S", 0.4926, 0.6669, 0.9916], ["S", 0.4936, 0.667, 0.1242], ["Mo", 0.66, 0.1673, 0.0586], ["S", 0.3272, 0.8335, 0.9923], ["S", 0.3275, 0.8345, 0.1243], ["Mo", 0.8263, 0.5008, 0.0584], ["S", 0.4938, 0.1671, 0.9922], ["S", 0.493, 0.1676, 0.1242], ["Mo", 0.9937, 0.8333, 0.0577], ["S", 0.6599, 0.4996, 0.9917], ["S", 0.6591, 0.5005, 0.124], ["Mo", 0.9938, 0.3363, 0.0591], ["S", 0.6594, 0.0005, 0.9922], ["S", 0.6596, 0.0002, 0.1246], ["O", 0.2944, 0.7079, 0.7422], ["N", 0.3211, 0.967, 0.7882], ["N", 0.6194, 0.9516, 0.565], ["Zr", 0.2247, 0.172, 0.384], ["O", 0.954, 0.4816, 0.7818], ["N", 0.5506, 0.5646, 0.4072], ["O", 0.5505, 0.4842, 0.5242], ["Zr", 0.8749, 0.3025, 0.3076], ["N", 0.3731, 0.6661, 0.5893], ["O", 0.0804, 0.1237, 0.878], ["N", 0.7957, 0.5855, 0.6872], ["Zr", 0.2229, 0.5386, 0.3172], ["O", 0.0125, 0.7741, 0.7996], ["N", 0.593, 0.2026, 0.4613], ["O", 0.3718, 0.5288, 0.2725], ["N", 0.4306, 0.1902, 0.7018], ["Si", 0.491, 0.7894, 0.5438], ["Zr", 0.9021, 0.4993, 0.5517], ["Zr", 0.5365, 0.9387, 0.3322], ["Zr", 0.9467, 0.0841, 0.7086], ["O", 0.3602, 0.297, 0.4563], ["O", 0.8151, 0.0688, 0.4894], ["Zr", 0.6072, 0.0252, 0.4784], ["O", 0.6824, 0.5819, 0.2864], ["Zr", 0.8408, 0.0111, 0.2686], ["O", 0.6061, 0.1104, 0.8014], ["O", 0.0843, 0.2422, 0.6571], ["N", 0.3176, 0.763, 0.3179], ["O", 0.577, 0.1747, 0.5995], ["N", 0.0552, 0.0116, 0.5426], ["Zr", 0.2228, 0.2898, 0.8122], ["O", 0.3659, 0.1811, 0.5594], ["Si", 0.0364, 0.9063, 0.4863], ["Zr", 0.2113, 0.7303, 0.5105], ["O", 0.1512, 0.7279, 0.4252], ["Zr", 0.8631, 0.7319, 0.3146], ["O", 0.0279, 0.504, 0.4808], ["O", 0.4989, 0.421, 0.6507], ["O", 0.158, 0.0112, 0.3306], ["O", 0.144, 0.8088, 0.6762], ["Zr", 0.0516, 0.8655, 0.6072], ["O", 0.9241, 0.8796, 0.2433], ["O", 0.8398, 0.6676, 0.398], ["Zr", 0.6478, 0.3666, 0.6726], ["O", 0.8719, 0.1901, 0.2379], ["O", 0.1894, 0.0533, 0.6465], ["O", 0.291, 0.3743, 0.5944], ["Zr", 0.8223, 0.5771, 0.7705], ["O", 0.3829, 0.2711, 0.8395], ["Zr", 0.2911, 0.2791, 0.6803], ["N", 0.0501, 0.4761, 0.2559], ["O", 0.1429, 0.5109, 0.6763], ["Zr", 0.1007, 0.3947, 0.6038], ["Zr", 0.5795, 0.2348, 0.3755], ["Zr", 0.2095, 0.2168, 0.5264], ["N", 0.3258, 0.4302, 0.7428], ["Zr", 0.8549, 0.0149, 0.4106], ["O", 0.8479, 0.0409, 0.6272], ["N", 0.9275, 0.8763, 0.6983], ["N", 0.8348, 0.7653, 0.5925], ["O", 0.7161, 0.4324, 0.587], ["Zr", 0.5619, 0.3025, 0.5298], ["O", 0.2566, 0.8767, 0.5778], ["Zr", 0.4747, 0.1984, 0.7876], ["Zr", 0.4984, 0.5647, 0.5967], ["O", 0.9899, 0.2624, 0.7644], ["N", 0.1454, 0.129, 0.7505], ["Si", 0.3882, 0.4582, 0.4331], ["N", 0.07, 0.168, 0.4314], ["O", 0.9013, 0.1457, 0.34], ["O", 0.8416, 0.8897, 0.343], ["Zr", 0.1295, 0.9368, 0.7382], ["Zr", 0.1449, 0.5008, 0.7655], ["O", 0.6693, 0.6117, 0.7955], ["Zr", 0.7963, 0.2565, 0.7633], ["N", 0.0345, 0.4375, 0.3692], ["N", 0.4156, 0.8292, 0.4892], ["Zr", 0.7049, 0.6339, 0.4679], ["O", 0.7397, 0.0446, 0.7263], ["N", 0.6144, 0.6985, 0.669], ["O", 0.4137, 0.0226, 0.369], ["O", 0.653, 0.1537, 0.3154], ["Zr", 0.4831, 0.9135, 0.7594], ["O", 0.8695, 0.8585, 0.4676], ["O", 0.6389, 0.902, 0.2701], ["Zr", 0.2071, 0.8681, 0.3618], ["Zr", 0.5276, 0.6227, 0.7498], ["O", 0.0292, 0.7654, 0.5152], ["Si", 0.786, 0.732, 0.6641], ["N", 0.6419, 0.9535, 0.4022], ["O", 0.3056, 0.5077, 0.4753], ["O", 0.4425, 0.2892, 0.3416], ["O", 0.6074, 0.7345, 0.5251], ["O", 0.5374, 0.7829, 0.7903], ["N", 0.2747, 0.4042, 0.3743], ["O", 0.1936, 0.4481, 0.8384], ["O", 0.1001, 0.6082, 0.5848], ["O", 0.7704, 0.2673, 0.68], ["O", 0.0272, 0.6993, 0.3244], ["O", 0.1619, 0.9753, 0.4391], ["Zr", 0.3786, 0.054, 0.6295], ["N", 0.6767, 0.364, 0.7637], ["Zr", 0.4941, 0.4896, 0.3213], ["O", 0.7842, 0.4979, 0.4788], ["Zr", 0.9435, 0.5528, 0.4077], ["O", 0.0875, 0.3041, 0.5256], ["Zr", 0.8076, 0.9307, 0.5549], ["Zr", 0.1053, 0.3735, 0.4401], ["O", 0.7773, 0.4, 0.3568], ["N", 0.4629, 0.9346, 0.6716], ["O", 0.9021, 0.3349, 0.5804], ["Zr", 0.6735, 0.0656, 0.6414], ["Zr", 0.2663, 0.7227, 0.6547], ["H", 0.3116, 0.7728, 0.2744], ["H", 0.9381, 0.8603, 0.2046], ["H", 0.0559, 0.4509, 0.2148], ["H", 0.0402, 0.564, 0.2558], ["H", 0.0738, 0.7614, 0.825], ["H", 0.1236, 0.0787, 0.8986], ["H", 0.0331, 0.1469, 0.9077], ["H", 0.299, 0.9334, 0.8296]]}, "structure_after_r2scan": {"lattice_angstrom": [[11.0, 0.0, 0.0], [-5.5, 9.526, 0.0], [0.0, 0.0, 23.529]], "sites_fractional": [["Mo", 0.1407, 0.6924, 0.0391], ["S", 0.807, 0.3588, 0.9726], ["S", 0.8071, 0.3592, 0.1058], ["Mo", 0.3083, 0.0252, 0.0391], ["S", 0.9735, 0.692, 0.9727], ["S", 0.9732, 0.6916, 0.1055], ["Mo", 0.141, 0.1925, 0.0387], ["S", 0.8073, 0.8592, 0.9724], ["S", 0.8058, 0.8581, 0.1052], ["Mo", 0.307, 0.5253, 0.0383], ["S", 0.9729, 0.1938, 0.9737], ["S", 0.9748, 0.1929, 0.1052], ["Mo", 0.4743, 0.8583, 0.0387], ["S", 0.1401, 0.5263, 0.9724], ["S", 0.1418, 0.5264, 0.1053], ["Mo", 0.4736, 0.3583, 0.0383], ["S", 0.1417, 0.0245, 0.9732], ["S", 0.141, 0.0258, 0.1052], ["Mo", 0.6399, 0.6915, 0.0384], ["S", 0.3069, 0.3586, 0.9719], ["S", 0.3074, 0.359, 0.1049], ["Mo", 0.8067, 0.0254, 0.0392], ["S", 0.4736, 0.6916, 0.9717], ["S", 0.4737, 0.6913, 0.1049], ["Mo", 0.6409, 0.1919, 0.0392], ["S", 0.3075, 0.8584, 0.9724], ["S", 0.3082, 0.8586, 0.1054], ["Mo", 0.8064, 0.525, 0.0388], ["S", 0.4749, 0.1914, 0.9724], ["S", 0.4742, 0.1925, 0.1053], ["Mo", 0.9734, 0.8586, 0.0391], ["S", 0.6402, 0.5248, 0.9719], ["S", 0.6396, 0.5249, 0.1049], ["Mo", 0.9741, 0.3604, 0.0393], ["S", 0.6409, 0.0255, 0.9725], ["S", 0.6401, 0.0247, 0.1056], ["O", 0.3014, 0.7096, 0.7477], ["N", 0.3332, 0.9613, 0.8003], ["N", 0.6369, 0.9545, 0.5712], ["Zr", 0.221, 0.1591, 0.3938], ["O", 0.9683, 0.4776, 0.7902], ["N", 0.5428, 0.5566, 0.4195], ["O", 0.5601, 0.4746, 0.5342], ["Zr", 0.8685, 0.2839, 0.31], ["N", 0.3998, 0.6709, 0.6016], ["O", 0.0357, 0.0934, 0.8621], ["N", 0.8153, 0.5837, 0.6983], ["Zr", 0.2159, 0.5292, 0.3266], ["O", 0.0225, 0.7731, 0.8119], ["N", 0.6067, 0.1996, 0.4653], ["O", 0.3592, 0.5125, 0.2818], ["N", 0.4381, 0.1808, 0.7101], ["Si", 0.5071, 0.791, 0.5534], ["Zr", 0.9181, 0.5097, 0.5585], ["Zr", 0.5362, 0.9311, 0.3346], ["Zr", 0.9641, 0.0824, 0.7136], ["O", 0.3315, 0.3001, 0.4716], ["O", 0.8203, 0.0535, 0.4914], ["Zr", 0.6167, 0.0191, 0.4823], ["O", 0.6649, 0.558, 0.2953], ["Zr", 0.8321, 0.9911, 0.269], ["O", 0.6178, 0.1033, 0.8087], ["O", 0.0972, 0.2447, 0.6634], ["N", 0.3172, 0.756, 0.321], ["O", 0.5971, 0.1782, 0.6105], ["N", 0.0583, 0.9996, 0.5448], ["Zr", 0.2299, 0.2873, 0.8187], ["O", 0.394, 0.1662, 0.5561], ["Si", 0.039, 0.89, 0.4908], ["Zr", 0.2243, 0.7131, 0.5106], ["O", 0.1573, 0.7124, 0.4277], ["Zr", 0.8511, 0.7061, 0.3188], ["O", 0.0219, 0.4877, 0.4853], ["O", 0.5168, 0.4218, 0.6632], ["O", 0.1624, 0.0056, 0.3358], ["O", 0.1976, 0.8605, 0.6819], ["Zr", 0.0708, 0.876, 0.6132], ["O", 0.9032, 0.8474, 0.2422], ["O", 0.8298, 0.6448, 0.4025], ["Zr", 0.6635, 0.3625, 0.6814], ["O", 0.8711, 0.1723, 0.2379], ["O", 0.2165, 0.0912, 0.634], ["O", 0.3124, 0.3816, 0.6059], ["Zr", 0.8344, 0.5694, 0.7816], ["O", 0.3845, 0.2608, 0.8477], ["Zr", 0.308, 0.282, 0.6889], ["N", 0.0494, 0.4598, 0.2599], ["O", 0.1543, 0.5131, 0.6817], ["Zr", 0.1121, 0.3944, 0.6089], ["Zr", 0.5784, 0.2231, 0.3798], ["Zr", 0.2288, 0.2044, 0.5514], ["N", 0.3366, 0.4315, 0.7517], ["Zr", 0.8489, 0.991, 0.4117], ["O", 0.8636, 0.0348, 0.6326], ["N", 0.9567, 0.8783, 0.7019], ["N", 0.8531, 0.7577, 0.5995], ["O", 0.7364, 0.4373, 0.5973], ["Zr", 0.5918, 0.3032, 0.5372], ["O", 0.2658, 0.867, 0.5843], ["Zr", 0.4853, 0.1935, 0.7963], ["Zr", 0.5221, 0.5688, 0.6074], ["O", 0.0093, 0.2615, 0.7706], ["N", 0.1643, 0.1271, 0.7546], ["Si", 0.3775, 0.4627, 0.446], ["N", 0.051, 0.1528, 0.4224], ["O", 0.8735, 0.1167, 0.3402], ["O", 0.8337, 0.867, 0.3435], ["Zr", 0.1476, 0.9345, 0.7516], ["Zr", 0.1593, 0.5004, 0.7713], ["O", 0.6855, 0.6115, 0.8061], ["Zr", 0.8113, 0.25, 0.7718], ["N", 0.0234, 0.4129, 0.375], ["N", 0.4295, 0.8261, 0.4979], ["Zr", 0.7041, 0.622, 0.4755], ["O", 0.7606, 0.0439, 0.7333], ["N", 0.64, 0.7013, 0.6781], ["O", 0.4136, 0.0107, 0.3742], ["O", 0.6434, 0.144, 0.3148], ["Zr", 0.4917, 0.9072, 0.7662], ["O", 0.8733, 0.842, 0.4717], ["O", 0.6307, 0.8897, 0.2699], ["Zr", 0.2061, 0.8587, 0.365], ["Zr", 0.5462, 0.62, 0.7581], ["O", 0.0409, 0.7535, 0.5196], ["Si", 0.8091, 0.7294, 0.6719], ["N", 0.6376, 0.9426, 0.4057], ["O", 0.294, 0.5259, 0.4821], ["O", 0.4368, 0.2803, 0.3544], ["O", 0.6204, 0.7315, 0.534], ["O", 0.5453, 0.7756, 0.7975], ["N", 0.2728, 0.4057, 0.385], ["O", 0.2, 0.4429, 0.8466], ["O", 0.1227, 0.602, 0.5875], ["O", 0.7881, 0.2666, 0.6889], ["O", 0.0226, 0.6842, 0.33], ["O", 0.161, 0.962, 0.4426], ["Zr", 0.3927, 0.0514, 0.635], ["N", 0.6878, 0.3571, 0.7729], ["Zr", 0.4806, 0.4778, 0.334], ["O", 0.7871, 0.4882, 0.4874], ["Zr", 0.9414, 0.5362, 0.4121], ["O", 0.1023, 0.2871, 0.5333], ["Zr", 0.8196, 0.9262, 0.5601], ["Zr", 0.0962, 0.3519, 0.4486], ["O", 0.7761, 0.3858, 0.36], ["N", 0.4823, 0.9329, 0.678], ["O", 0.9167, 0.3399, 0.5861], ["Zr", 0.6907, 0.0643, 0.6488], ["Zr", 0.2813, 0.7246, 0.6585], ["H", 0.3213, 0.7604, 0.2771], ["H", 0.9312, 0.8342, 0.205], ["H", 0.0598, 0.426, 0.221], ["H", 0.0439, 0.549, 0.2537], ["H", 0.085, 0.7565, 0.8352], ["H", 0.054, 0.0246, 0.8797], ["H", 0.9884, 0.1175, 0.891], ["H", 0.3195, 0.9317, 0.8423]]}, "definitions": "The barrier for holes is the channel's valence edge less the insulator's, and that for electrons is the insulator's conduction edge less the channel's. By our own rule, the glass's valence edge passes over one filled level for every 20 anions, which in oxides usually puts it 0.2 to 0.7 eV under the highest, and with nitrogen can put it further. Its conduction edge passes over up to as many empty levels that are spread over fewer than ten atoms.", "run_times": ["r²SCAN and HSE06 on the channel in our DFT code, 2 runs (3 to 12 atoms): 8 to 30 s each on 16 vCPUs (AMD EPYC, Intel Xeon).", "melt, quench and vibrations of the glass with PET-MAD, 6 runs (104 atoms): 946 to 2,155 s each on 4 vCPUs (AMD EPYC, Intel Xeon).", "r²SCAN relaxation of the glass in our DFT code, 6 runs (104 atoms): 159 to 1,494 s each on 16 vCPUs (AMD EPYC, Intel Xeon).", "levels of the glass in our DFT code, once with HSE06 and twice with dielectric-dependent PBE0, 6 runs (104 atoms): 212 to 431 s each on 16 vCPUs (AMD EPYC).", "melt and quench of the film with PET-MAD, 16 runs (121 atoms): 1,319 to 2,194 s each on 4 vCPUs (AMD EPYC, Intel Xeon).", "relaxation of the sheet on the film with PET-MAD and D3, 16 runs (157 atoms): 412 to 979 s each on 4 vCPUs (AMD EPYC).", "r²SCAN+rVV10 relaxation of the stack in our DFT code, 16 runs (157 atoms): 68 to 267 s each on 16 vCPUs (AMD EPYC, Intel Xeon)."]}